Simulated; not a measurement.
{"title": "Diffusion of In through Ni₂Al₃, by Ni vacancies", "series": ["Guests in Ni₂Al₃, on the Ni site", "In in intermetallic compounds, on a host atom's site"], "method": "Plane-wave PAW DFT in our DFT code, in a neutral periodic cell of the ideal crystal, of fixed size, at 0 K, with no zero-point energy or spin–orbit coupling. The learned potential PET-MAD-S 1.6 proposed starting structures, and gives none of the values. r²SCAN relaxed them with quicker settings: a 2×2×2 k-mesh, a smearing of 0.2 eV, coarser grids, larger cores for a host's late metals, and plane waves that fade out around 390 eV. r²SCAN's energies are single points at those structures, on a 6×6×6 mesh (interpolated from a coarser one) with that cutoff at 510 eV and a search for lower electronic and magnetic states, and are extrapolated from a smearing of 0.1 eV to none. PBEsol, RPBE and optB86b-vdW gave single points on the coarse mesh, with spin only where r²SCAN has moments and with those structures stretched to each one's own lattice, and take r²SCAN's correction for the mesh.", "search": "The potential found 33 forms and tried 93 paths between them. r²SCAN then made 18 relaxations, screened the saddles that could matter by single points, and made 5 climbing-image elastic bands, from bent starts. No saddle's vibrations were calculated. The search allows one vacancy, within 5.8 Å of the guest, and at most one host atom on a wrong site, so it leaves out clusters of vacancies. This is diffusion through the perfect lattice, while in a real film grain boundaries are often much faster.", "definitions": "The migration barrier is the highest saddle of the lowest path found on which the guest can travel without end, over the defect's lowest form. The pair has to travel as a whole, so the vacancy must also get round the guest, or leave it and come back. A binding energy is positive where the two attract. The activation energies are the highest saddle over the lone guest on its site, with and without the cost of making the vacancy, and hold at low temperature while few guests are paired. But where a vacancy costs less than the binding energy, most guests on these sites are paired in equilibrium, so the one with equilibrium vacancies counts from the pair, and equals the migration barrier. Clusters aren't allowed for. A guest that prefers another sort of site has to pay that difference too. A removed host atom goes to a reservoir at either of two limits. Each is where the host meets that pure element (face-centred cubic Ni; face-centred cubic Al) or, if that comes first, where the other element's vacancies cost nothing. Each method has its own limits, which are named as in r²SCAN. These are outer bounds, which ignore antisites, the host's other compounds and any that the guest would form. A relaxation volume is by how much the defect would swell the crystal at a fixed shape (which the bulk modulus also assumes), and directions are on the conventional cell's three axes.", "known_errors": "Against measurements, the main method's activation energies with equilibrium vacancies, taken at a pure element's chemical potential or midway between the two and not at these records' narrower limits, were 51% off on average (2.25 eV, and at worst 101% too high, for Mo in MoSi₂) for 10 cases in TiC, ZrC, NbC, NiAl, MoSi₂, TiSi₂, CoSi₂ and TiN, and 9 were too high. That misses our mark for the values. The other functionals erred alike. The cell's size and the search's limits explain a part. The rest, which wasn't tested, is probably that real samples are off stoichiometry, and diffuse by clusters of defects or along boundaries. So diffusion in a real film may be many decades faster. The barrier wasn't checked apart from the other terms. In tests, a final mesh 1.6 times as dense moved 9 barriers by 0.01 eV on average (0.4% of their size, and 0.03 eV at most), and 21 vacancies' formation energies by 0.03 eV on average (1.4% of their size, and 0.13 eV at most). Cells of twice the size moved 14 barriers by 0.09 eV on average (3.0% of their size, and 0.39 eV at most), and 12 vacancies' formation energies by 0.07 eV on average (2.3% of their size, and 0.29 eV at most). VASP in our DFT code's place moved 7 barriers by 0.01 eV on average (0.3% of their size, and 0.02 eV at most), and 4 vacancies' formation energies by 0.01 eV on average (0.3% of their size, and 0.02 eV at most). The search can miss a lower path or form. Of 53 routes that a test searched again, twice as hard and with other potentials, 4 ended with a saddle or a resting form over 0.1 eV lower, and 2 with one that much higher, by up to 23% of the barrier. Binding energies are less sure in proportion. The denser mesh moved 7 of them by 0.03 eV on average (9% of their size, and 0.06 eV at most), and the larger cells moved 10 by 0.04 eV (10%, and 0.14 eV at most).", "doubts": ["Some of these results are doubtful; see the notes after them."], "host": {"name": "Ni₂Al₃", "structure": "Ni₂Al₃ type", "space_group": "P-3m1 (164)", "r²SCAN lattice constants, Å": [4.005, 4.005, 4.869], "r²SCAN bulk modulus, GPa": 145, "supercell": "90 sites, at least 11.96 Å from their images", "formation energy, eV per atom": {"r²SCAN": -0.64, "PBEsol": -0.62, "RPBE": -0.6, "optB86b-vdW": -0.62}, "r²SCAN mean Bader charges, e": {"Ni": -2.75, "Al": 1.83}, "r²SCAN chemical potentials, in eV from the pure elements'": {"Ni-rich": {"Ni": 0.0, "Al": -1.06}, "Al-rich": {"Ni": -1.6, "Al": 0.0}}}, "values": {"migration barrier, eV": {"r²SCAN": 2.62, "PBEsol": 2.52, "RPBE": 2.3, "optB86b-vdW": 2.4}, "vacancy's formation energy, eV": {"against pure Ni": {"r²SCAN": 2.1, "PBEsol": 2.05, "RPBE": 1.93, "optB86b-vdW": 1.96}, "Ni-rich": {"r²SCAN": 2.1, "PBEsol": 2.05, "RPBE": 1.93, "optB86b-vdW": 1.96}, "Al-rich": {"r²SCAN": 0.5, "PBEsol": 0.5, "RPBE": 0.44, "optB86b-vdW": 0.42}}, "activation energy with equilibrium vacancies, eV": {"Ni-rich": {"r²SCAN": 3.85, "PBEsol": 3.73, "RPBE": 3.33, "optB86b-vdW": 3.5}, "Al-rich": {"r²SCAN": 2.62, "PBEsol": 2.52, "RPBE": 2.3, "optB86b-vdW": 2.4}}, "binding energy of the lowest pair, eV": {"PBEsol": 0.83, "RPBE": 0.89, "optB86b-vdW": 0.86}, "activation energy at a fixed concentration of vacancies, eV": {"r²SCAN": 1.75, "PBEsol": 1.69, "RPBE": 1.41, "optB86b-vdW": 1.54}, "r²SCAN binding energy of a pair 5.77 Å apart, partly with the quicker settings, eV": -0.03, "the path's highest hop that moves the guest": {"in which": "the guest moves 2.5 Å, an atom of Al moves 2.27 Å and an atom of Al moves 2.27 Å", "its top over the lowest pair, eV": {"r²SCAN": 1.86, "PBEsol": 1.86, "RPBE": 1.65, "optB86b-vdW": 1.8}}, "directions": "That barrier is for travel within the (0 0 1) plane or any equivalent. A vacancy that goes further than 5.8 Å from the guest wasn't tried, and might open more directions at that barrier.", "migration barrier in all three dimensions (an upper bound), eV": {"r²SCAN": 3.03, "PBEsol": 2.83, "RPBE": 2.66, "optB86b-vdW": 2.76}}, "rates": {"about": "Each is log₁₀ of a rate in s⁻¹, as ν exp(−E/kT) with that functional's energy. ν is 5.5 THz, the frequency in a sine-shaped well of the limiting hop's r²SCAN height, length and mass. That leaves out the entropy and the number of equivalent hops, which can add two or more decades, and an error of 0.1 eV is 0.75 decades at 400 °C.", "one pair's passages over the highest saddle": {"100 °C": {"r²SCAN": -22.6, "PBEsol": -21.2, "RPBE": -18.3, "optB86b-vdW": -19.7}, "400 °C": {"r²SCAN": -6.9, "PBEsol": -6.1, "RPBE": -4.5, "optB86b-vdW": -5.2}, "800 °C": {"r²SCAN": 0.4, "PBEsol": 0.9, "RPBE": 1.9, "optB86b-vdW": 1.5}}}, "the lowest form, in r²SCAN": {"form": "The guest is on a site of Al, 0.42 Å from its centre. Empty or shared site: Ni (2.0 Å from the guest). An atom of Al (2.7 Å from the guest) stands on a site of Ni.", "guest's nearest atoms' distances, Å": {"Ni": [2.71, 2.71, 2.71], "Al": [2.72, 2.72, 2.72, 2.73, 3.17, 3.17, 3.17]}, "guest's moment, μB": 0.0, "relaxation volume, Å³": 10.7, "atoms around the guest (x y z from it, Å)": "Ni -1.97 -1.14 1.47; Ni 0.00 2.27 1.47; Ni 1.97 -1.14 1.47; Al -2.18 -1.26 -1.02; Al 0.00 2.52 -1.02; Al 2.18 -1.26 -1.02; Al 0.00 0.00 2.73; Al -2.12 1.22 2.01; Al 0.00 -2.45 2.01; Al 2.13 1.22 2.01"}, "the highest saddle, in r²SCAN": {"on a hop in which": "an atom of Ni moves 2.67 Å", "that atom's nearest atoms' distances, Å": {"Al": [2.21, 2.21, 2.3, 2.33], "In": [2.75]}, "guest's nearest atoms' distances, Å": {"Ni": [2.71, 2.75, 2.76, 2.76], "Al": [2.73, 2.76, 2.77, 2.77, 3.2, 3.2, 3.27]}, "guest's moment, μB": 0.0, "relaxation volume, Å³": 17.1, "atoms around the guest (x y z from it, Å)": "Ni -1.90 -1.10 1.59; Al -2.27 -1.31 -0.80; Ni -0.94 -0.55 -2.52; Ni 0.07 2.31 1.52; Ni 2.03 -1.09 1.51; Al 0.07 0.04 2.76; Al 0.07 2.60 -0.94; Al 2.29 -1.24 -0.94; Al -2.05 1.28 2.10; Al 0.09 -2.41 2.10; Al 2.20 1.27 2.06"}, "path": {"about": "Energies here are r²SCAN's with the quicker settings, over form A, which is the lowest with the final ones. These hops can be repeated without end, and each round advances the guest by 2.0 Å along [1 1 0] on average.", "forms": {"A": {"energy, eV": 0.0, "form": "The guest is on a site of Al, 0.42 Å from its centre. Empty or shared site: Ni (2.0 Å from the guest). An atom of Al (2.7 Å from the guest) stands on a site of Ni."}, "B": {"energy, eV": 0.73, "form": "The guest is on a site of Al, 0.19 Å from its centre. Empty or shared site: Ni (4.3 Å from the guest). An atom of Al (2.6 Å from the guest) stands on a site of Ni."}}, "hops": [{"from": "A", "to": "B", "in which": "an atom of Ni moves 2.67 Å", "top, eV": 2.62}, {"from": "B", "to": "B", "in which": "the guest moves 2.5 Å, an atom of Al moves 2.27 Å and an atom of Al moves 2.27 Å", "top, eV": 1.85}, {"from": "B", "to": "A", "in which": "an atom of Ni moves 2.67 Å", "top, eV": 2.62}]}, "notes_on_the_results": {"doubts": ["A host atom's hop limits the path, and atoms can take wrong sites well under its top. Cycles with two host atoms on wrong sites weren't tried, so the barrier is an upper bound.", "The host's atoms are arranged otherwise in the lowest pair than round the lone vacancy. The other methods take r²SCAN's choice for each, which may itself make their binding energies differ."]}, "run_times": ["r²SCAN relaxation of the perfect supercell, in our DFT code (90 atoms): 26 s on 16 vCPUs (AMD EPYC).", "r²SCAN single points at the full cutoff, on the fine mesh with a search for lower electronic states, and on the coarse mesh, in our DFT code, 8 runs (89 to 90 atoms): 25 to 29 s each on one H100.", "single points in PBEsol, RPBE, optB86b-vdW, in our DFT code, 4 runs (89 to 90 atoms): 9 to 21 s each on one H100.", "relaxations of a reference crystal or molecule in each functional, in our DFT code, 8 runs (1 to 5 atoms): 6 to 34 s each on 8 vCPUs (AMD EPYC, Intel Xeon).", "a search for forms and paths with the learned potential PET-MAD-S 1.6, which only proposes structures (89 atoms): 1,455 s on 8 vCPUs (AMD EPYC).", "a stretch of the search for the lowest path, which is many r²SCAN relaxations and elastic bands, in our DFT code (89 atoms): 75 s on one H100.", "a search for single sites' forms with the learned potential PET-MAD-S 1.6, which only proposes structures, 2 runs (89 to 90 atoms): 71 to 301 s each on 4 vCPUs (AMD EPYC).", "r²SCAN relaxations of one site, in our DFT code, 2 runs (89 to 90 atoms): 36 to 50 s each on 8 vCPUs (AMD EPYC, Intel Xeon 6975P-C)."]}